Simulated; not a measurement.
{"formula": "Ca2LaPt3", "space_group": "Cmmm", "property": "Bader charges", "method": {"name": "r²SCAN, with Bader's analysis of the density", "program": "our DFT code", "known_error": "In our tests on over 100 crystals, our DFT code's and VASP's mean charges of an element differed by 0.01 e in the median, and by about 0.3 e at most, in perchlorates, where our DFT code's match a calculation with all the electrons."}, "notes": ["A Bader charge is not an oxidation state: in a salt it's usually smaller, and in an alloy it also counts how the atoms share the space.", "Our own script averages the atoms' charges, and gives any maximum of the density on a bond between two like atoms of a non-metal or metalloid to those atoms.", "Electrons between the atoms, as in an electride, count as an atom's unless the density has a maximum there.", "The values leave out spin–orbit coupling."], "values": {"mean_charges_e": {"Ca": 1.38, "La": 1.53, "Pt": -1.43}, "mean_basin_volumes_Å3": {"Ca": 12.9, "La": 19.8, "Pt": 29.0}}, "structure": {"cell": {"a": 5.021, "b": 15.018, "c": 7.038}, "sites": [["Ca", "2a", 0, 0, 0], ["Ca", "2d", 0, 0, 0.5], ["Ca", "4i", 0, 0.3333, 0], ["La", "4j", 0, 0.338, 0.5], ["Pt", "4l", 0, 0.5, 0.2439], ["Pt", "8n", 0, 0.1683, 0.2505]], "relaxed_in": "r²SCAN", "starting_structure": "a calculated one from the Alexandria database"}, "ground_state": {"method": "r²SCAN", "program": "our DFT code", "energy_above_hull_meV_per_atom": 46, "magnetic_order": "none"}, "run_times": {"this_property": ["Our DFT code, r²SCAN single point with Bader charges (12 atoms, 320 k-points): 47 s on 4 vCPUs (AMD EPYC)."]}}